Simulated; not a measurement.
{"formula": "Na3Tl(PO4)2", "space_group": "C2/m", "property": "spin–orbit splittings at the band edges", "method": {"name": "r²SCAN with spin–orbit coupling", "program": "dft", "known_error": "In our tests on 11 semiconductors with no atom heavier than tellurium, r²SCAN's split-off energies were typically 5% under the measured ones (in Carrier and Wei, arXiv:cond-mat/0403409), while its gaps are usually too narrow, and its spin splittings have had only one test against measurement (Sakano et al., arXiv:1205.3005)."}, "notes": ["The bands, and so the gap, were made self-consistent with spin–orbit coupling, with no atom moved.", "The crystal has an inversion, which with time reversal keeps every level twofold, so no band's spins are split.", "Coordinates of k are in the reciprocal axes of the conventional cell.", "The remaining notes are on the crystal's structure and ground state.", "The gap in r²SCAN is typically 20 to 30% too narrow, by our tests."], "values": {"r²SCAN_gap_without_the_coupling_eV": 2.5, "r²SCAN_gap_with_the_coupling_eV": 2.51, "valence_top_at": "zone-boundary point k = (1, 0, 0)", "conduction_bottom_at": "Γ", "valence_spin_splitting_meV": 0, "valence_spin_splitting_coefficient_α_eV_Å": 0, "conduction_spin_splitting_meV": 0, "conduction_spin_splitting_coefficient_α_eV_Å": 0}, "structure": {"cell": {"a": 8.742, "b": 5.545, "c": 7.022, "beta": 90.67}, "sites": [["Na", "2a", 0, 0, 0], ["Na", "4i", 0.3122, 0, 0.2065], ["Tl", "2c", 0, 0, 0.5], ["P", "4i", 0.3465, 0, 0.7235], ["O", "4i", 0.2414, 0, 0.8925], ["O", "4i", 0.2565, 0, 0.5334], ["O", "8j", 0.0467, 0.2736, 0.2661]], "relaxed_in": "r²SCAN", "starting_structure": "a calculated one, made by putting other elements into a structure from the Materials Project or the Crystallography Open Database and relaxing it with the learned potential PET-OMat"}, "ground_state": {"method": "r²SCAN", "program": "dft", "energy_above_hull_meV_per_atom": 0, "magnetic_order": "none"}, "notes_on_the_results": {"notes": ["Without the coupling, neither edge is a threefold level that lies clear of the other bands, so no split-off energy is given."]}, "run_times": {"this_property": ["r²SCAN+SOC single point with band energies (14 atoms, 64 k-points, with a search for the band edges over many further k-points): 8 s on 16 vCPUs (AMD EPYC)."]}}